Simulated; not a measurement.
{"formula": "VP3O9", "space_group": "Cc", "property": "spontaneous polarisation and its reversal", "method": {"name": "r²SCAN+U (U = 1 eV on V), by the Berry phase along a path from a relaxed non-polar structure, at 0 K", "program": "The DFT code, with our own scripts for that structure, the path, the branch and the barrier", "known_error": "In our tests on 22 ferroelectric phases, the polarisation at 0 K was typically 28% from the one measured at finite temperature and usually too high, by half or more in all five with barriers under 5 meV per atom. At worst it was 6.6 times the measured one in SrBi₂Ta₂O₉ and 3.5 times in Sn₂P₂S₆, or 1.9 and 2.3 times other published values, which we took up only after seeing those misses. No measurement tests the barrier or the field."}, "notes": ["The polarisation is the change from the reference, a non-polar structure halfway to the reversed crystal, on the one branch that the Berry phase follows over 7 points of a path from there to the crystal, which are interpolated and not relaxed. It is the charge that this route carries, and one that moves other atoms, or turns whole molecules, can give another size or the opposite sign.", "The components add as vectors along the cell's oblique axes, and so aren't projections.", "The reference is the top of the path. Another route could be easier.", "References were sought only in the crystal's primitive cell. An antipolar order that needs a larger cell wasn't tried, and could lie far lower, even below the crystal.", "The remaining notes are on the crystal's structure and ground state.", "A crystal with this formula and space group has been made, but this one began from another, predicted structure, and needn't have the same arrangement of atoms.", "In our tests on oxides, the gap in r²SCAN with a U missed measured ones by 0.5 eV on average, and was about as often too wide as too narrow.", "r²SCAN+U can choose the wrong magnetic order, or give one to a crystal that really has none."], "caution": "Some of these results are doubtful; see the notes after them.", "structure": {"cell": {"a": 13.231, "b": 6.462, "c": 9.469, "beta": 126.93}, "sites": [["V", "4a", 0, 0.238, 0], ["P", "4a", 0.1379, 0.102, 0.824], ["P", "4a", 0.2428, 0.4446, 0.7348], ["P", "4a", 0.3607, 0.0849, 0.6757], ["O", "4a", 0.0298, 0.1172, 0.8333], ["O", "4a", 0.1221, 0.0411, 0.1887], ["O", "4a", 0.1528, 0.4101, 0.0911], ["O", "4a", 0.1664, 0.3259, 0.7893], ["O", "4a", 0.2665, 0.0565, 0.0107], ["O", "4a", 0.2736, 0.2766, 0.6431], ["O", "4a", 0.3594, 0.4699, 0.399], ["O", "4a", 0.3957, 0.029, 0.3367], ["O", "4a", 0.4645, 0.1536, 0.6678]], "relaxed_in": "r²SCAN+U (U = 1 eV on V)", "starting_structure": "a calculated one from the Open Quantum Materials Database"}, "values": {"spontaneous_polarisation_μC_per_cm2": 0.5, "switching_barrier_upper_bound_meV_per_atom": 2.6, "polar_well_depth_upper_bound_meV_per_atom": null, "ideal_switching_field_upper_bound_MV_per_cm": null, "its_components_along_the_axes_μC_per_cm2": {"a": -0.5, "c": -0.6}, "quanta_between_branches_μC_per_cm2": {"a": 65.5, "c": 46.9}, "shifts_along_the_polarisation_Å": {"V": -0.03, "P1": -0.05, "P2": 0.08, "P3": 0.0, "O1": -0.07, "O2": -0.17, "O3": -0.04, "O4": 0.28, "O5": -0.16, "O6": 0.28, "O7": -0.03, "O8": -0.1, "O9": 0.03}, "reference_band_gap_eV": 1.63, "reference_energy_above_the_crystal_meV_per_atom": null, "reference_structure": {"space_group": "C2/c", "cell": {"a": 13.254, "b": 6.5, "c": 9.463, "beta": 126.71}, "sites": [["V", "4c", 0.25, 0.25, 0], ["P", "4e", 0, 0.4509, 0.25], ["P", "8f", 0.1134, 0.0949, 0.1791], ["O", "4a", 0, 0, 0], ["O", "8f", 0.0542, 0.3082, 0.1757], ["O", "8f", 0.1031, 0.4299, 0.9045], ["O", "8f", 0.1383, 0.0296, 0.8297], ["O", "8f", 0.2214, 0.1341, 0.1737]]}}, "ground_state": {"method": "r²SCAN+U", "program": "dft", "energy_above_hull_meV_per_atom": 7, "magnetic_order": "ferromagnetic", "kind_of_order_is_decided_in_this_method": false}, "notes_on_the_results": {"notes": ["Relaxed with its symmetry held, the reference came out 2.6 meV per atom above the crystal. It is given with its own axes, origin and order of sites.", "The shifts of the crystal's sites run from the reference to the crystal, and are measured from the mean of the O atoms. The largest shift in any direction is 0.42 Å, of O.", "No switching field is given, since the polarisation is under 1 μC/cm².", "The path has a gap at every point that was calculated.", "With a U this crystal's electrons have several states, which weren't searched again in the reference. That could therefore lie lower, so its energy, the well's depth and the field aren't given as values. Where a reference slides back into the crystal, it is relaxed again from a symmetric filling of the orbitals, which can leave it tens of meV per atom too high.", "The remaining notes are on the crystal's structure and ground state.", "The crystal lies 7 meV per atom above another structure of this formula, a measured one (COD 1530419) in space group Cc too but with its atoms arranged differently.", "The magnetic order is undecided, since the lowest states are too close to rank with confidence.", "The gap depends on the order: in r²SCAN+U and on the same k-points, another state, with opposed spins and no net moment, has a gap that is 0.08 eV wider."]}, "run_times": {"this_property": ["r²SCAN+U relaxation (26 atoms, 36 k-points, spin-polarised, 8 steps): 26 s on 16 vCPUs (AMD EPYC).", "r²SCAN+U single point (26 atoms, 120 k-points, spin-polarised): 26 s on 16 vCPUs (AMD EPYC).", "r²SCAN+U single point with band energies, 2 runs (26 atoms, 120 k-points, spin-polarised): 27 s (bands at 5 k-points) and 46 s (bands at 78 k-points) on 16 vCPUs (AMD EPYC).", "r²SCAN+U single point with Berry-phase polarisation, 7 runs (26 atoms, 4×4×4 k-mesh, spin-polarised): 20 to 29 s each on 16 vCPUs (AMD EPYC), summing to 3.0 min.", "Together these used 81 vCPU-minutes."]}}